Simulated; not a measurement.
{"material": "Ir on CdSe(000-1)", "family": "semiconductors under one contact", "design": {"semiconductor": "CdSe", "face": "(000-1)", "contact": "Ir"}, "name": "Ir on CdSe(000-1)", "semiconductor": "CdSe", "semiconductor_face": "(000-1)", "contact": "Ir", "contact_structure": "fcc", "contact_space_group": "Fm-3m", "spin": "none, so any magnetic order is left out", "terminating_element": null, "segregated_element": null, "method": "Periodic cells of alternating semiconductor and contact, each with two interfaces and its own orientation of the contact, which takes the strain. The learned potential PET-MAD chose each cell's endings and arrangement. Our DFT code then relaxed all but the semiconductor's middle in r²SCAN (PAW, 480 eV). A barrier joins r²SCAN's Fermi level to the bulk's HSE06 band edges through the electrostatic potential in that middle, with spin–orbit coupling in the valence edge. It is the named face's, and the interface energy is the mean of that face's and the opposite one's. The interface energy is against the bulk semiconductor and the strained contact, whose strain energy is the learned potential's, at the chemical potentials given, which are in the middle of any range that is left free, and against the pure element for any added atoms. That with no reservoir has each cell at the potentials that favour it least, of those that the two crystals allow. A relaxation has settled once its forces are under 0.12 eV/Å and the next step promises under 0.03 eV, or once they are under 0.35 eV/Å and two steps have gained under 0.03 eV.", "check_against_measurements": {"summary": "The calculated electron barriers were compared with 84 published values, for cleanly laid metals and a few silicides on 16 semiconductors, and their difference between two semiconductors under one contact was 0.42 eV off (root mean square), or 0.38 eV without two partly finished cases. Diamond, SiC, GaN and ZnO were then set aside, as their barriers had been 0.6 to 1.2 eV off in separate checks of changing the contact, and on the other eleven it was 0.30 eV off, against 0.58 eV for predicting none, with barriers that were 0.16 eV too low on average, and nearly 0.4 eV on ZnS, ZnTe and CdTe. The difference between two contacts on one III–V crystal was worse than predicting none, and so was that between two nitrides or other such compounds on Si or Ge. On Ge, counting a later comparison, six of the seven contacts that were calculated under 0.35 eV measure 0.49 to 0.60. The ordered alloys, InAs, GaSb, AlSb, AlP, BP, BAs, BeTe, CdSe, the polar faces of CdS, compound contacts on any of these but Si and Ge, hole barriers, interface energies and the effect of changing the face are unchecked.", "properties": {"electron barrier": {"bar": "missed, with an error in a change of 0.42 eV, against a bar of 0.40 and 1.50 for predicting no change, once two partly finished cases are counted", "least_change_taken_as_resolved": "0.45 eV"}}, "failed": {"a barrier's change between two contacts on one III–V crystal": "an error in a change of 0.22 eV, against a bar of 0.40 and 0.17 for predicting no change", "a barrier's change between two nitrides or other such compounds on Si or Ge": "an error in a change of 0.36 eV, against a bar of 0.40 and 0.26 for predicting no change"}}, "notes": ["with one cell, the barrier is that of the arrangement found, and another search could give a different one", "on this polar face the barrier is rough, as the potential's slope in the semiconductor's middle is followed in a straight line to the face", "every interface is clean and at 0 K; the search lets the outer 3 to 4 Å of each crystal mix, which for a reactive metal can take up most or all of the contact, as that may be only 11 Å thick", "the search is short and can miss the lowest arrangement, and the barriers have no image lowering or band bending", "the k-mesh is shifted to leave out the zone's centre, so states at a band's very edge aren't sampled; a negative barrier means that the Fermi level lies in the band, and its size is rough", "VASP supplied the band edges' small steps from the k-mesh to the true extrema, and the spin–orbit shift", "the search could add or remove outer atoms, so the element that meets the contact needn't be the one that usually ends this face"], "caution": "Some of these results are doubtful; see the notes after them.", "electron_barrier_eV": 0.52, "hole_barrier_eV": 0.89, "hse06_band_gap_eV": 1.41, "interface_energy_J_per_m2": 1.67, "interface_energy_with_no_reservoir_J_per_m2": 2.2, "values_are": "means over the cells", "cells_without_a_result": 0, "barrier_standard_error_eV": 0.14, "barrier_standard_error_is": "from the 0.14 eV by which such a contact's cells usually scatter", "chemical_potentials_against_the_elements_eV": {"Cd": -0.76, "Se": -0.76, "Ir": 0.0}, "cells": [{"contact_face": "(110)", "contact_strains_percent": [-0.1, -2.1], "area_angstrom2": 81.8, "formula": "Cd34Ir72Se41", "electron_barrier_eV": 0.52, "hole_barrier_eV": 0.89, "interface_energy_J_per_m2": 1.67, "rough_electron_barrier_at_the_opposite_face_eV": -0.15, "depth_of_the_deepest_atom_whose_bonding_differs_from_the_bulks_angstrom": 3.6, "k_mesh": [4, 4, 1], "largest_force_eV_per_angstrom": 0.116, "relaxation_settled": true, "thickest_mixed_layer_angstrom": 0.0, "contact_atoms": 72, "contact_atoms_over_3.6_angstrom_from_the_semiconductors": 46, "structure_from_the_learned_potential": {"lattice_angstrom": [[6.519, 3.764, 0.0], [-8.692, 7.528, 0.0], [-5.412, 2.76, 38.436]], "species": ["Ir", "Ir", "Ir", "Ir", "Ir", "Ir", "Ir", "Ir", "Ir", "Ir", "Ir", "Ir", "Ir", "Ir", "Ir", "Ir", "Ir", "Ir", "Ir", "Ir", "Ir", "Ir", "Ir", "Ir", "Se", "Se", "Se", "Se", "Se", "Se", "Se", "Cd", "Cd", "Cd", "Cd", "Cd", "Se", "Se", "Se", "Se", "Se", "Cd", "Cd", "Cd", "Cd", "Cd", "Se", "Se", "Se", "Se", "Se", "Cd", "Cd", "Cd", "Cd", "Cd", "Se", "Se", "Se", "Se", "Se", "Cd", "Cd", "Cd", "Cd", "Cd", "Se", "Se", "Se", "Se", "Se", "Cd", "Cd", "Cd", "Cd", "Cd", "Se", "Se", "Se", "Se", "Se", "Cd", "Cd", "Cd", "Cd", "Cd", "Se", "Se", "Se", "Se", "Se", "Cd", "Cd", "Cd", "Se", "Se", "Se", "Cd", "Se", "Ir", "Ir", "Ir", "Ir", "Ir", "Ir", "Ir", "Ir", "Ir", "Ir", "Ir", "Ir", "Ir", "Ir", "Ir", "Ir", "Ir", "Ir", "Ir", "Ir", "Ir", "Ir", "Ir", "Ir", "Ir", "Ir", "Ir", "Ir", "Ir", "Ir", "Ir", "Ir", "Ir", "Ir", "Ir", "Ir", "Ir", "Ir", "Ir", "Ir", "Ir", "Ir", "Ir", "Ir", "Ir", "Ir", "Ir", "Ir"], "cartesian_positions_angstrom": [[-2.782, 9.326, -16.194], [-6.048, 7.442, -16.192], [-0.069, 4.623, -16.172], [3.188, 6.502, -16.177], [1.288, 2.27, -16.182], [4.547, 4.153, -16.176], [-4.686, 5.09, -16.164], [-1.429, 6.972, -16.167], [0.329, 0.169, -14.847], [-0.465, 9.078, -14.842], [-1.017, 2.507, -14.811], [0.883, 6.736, -14.808], [-2.375, 4.856, -14.795], [3.609, 2.019, -14.807], [2.243, 4.38, -14.799], [-3.744, 7.223, -14.786], [-2.727, 9.359, -13.506], [-6.1, 7.41, -13.502], [1.299, 2.244, -13.448], [4.568, 4.134, -13.447], [3.191, 6.493, -13.434], [-1.44, 6.995, -13.436], [-4.694, 5.11, -13.43], [-0.058, 4.62, -13.423], [3.219, 2.704, -11.882], [-3.195, 6.266, -11.806], [-0.375, 1.402, -11.81], [1.56, 5.592, -11.803], [-1.688, 3.623, -11.802], [-1.124, 10.22, -11.804], [0.201, 7.867, -11.785], [2.258, 3.82, -9.498], [-4.324, 7.644, -9.703], [0.112, 0.064, -9.174], [-2.192, 3.835, -9.039], [0.008, 7.583, -8.975], [2.3, 1.309, -8.486], [-4.342, 5.175, -8.423], [-2.246, 8.813, -8.448], [4.373, 5.035, -8.43], [0.082, 5.019, -8.428], [2.173, 1.255, -5.757], [-4.346, 5.018, -5.757], [-2.173, 8.782, -5.757], [4.346, 5.018, -5.757], [0.0, 5.018, -5.757], [-4.346, 7.528, -4.877], [-2.173, 3.764, -4.877], [0.0, 7.528, -4.877], [0.0, 0.0, -4.877], [2.173, 3.764, -4.877], [-4.346, 7.528, -2.212], [-2.173, 3.764, -2.212], [0.0, 7.528, -2.212], [0.0, 0.0, -2.212], [2.173, 3.764, -2.212], [2.173, 1.255, -1.332], [-4.346, 5.018, -1.332], [-2.173, 8.782, -1.332], [4.346, 5.018, -1.332], [0.0, 5.018, -1.332], [2.173, 1.255, 1.332], [-4.346, 5.018, 1.332], [-2.173, 8.782, 1.332], [4.346, 5.018, 1.332], [0.0, 5.018, 1.332], [-4.346, 7.528, 2.212], [-2.173, 3.764, 2.212], [0.0, 7.528, 2.212], [0.0, 0.0, 2.212], [2.173, 3.764, 2.212], [-4.346, 7.528, 4.877], [-2.173, 3.764, 4.877], [0.0, 7.528, 4.877], [0.0, 0.0, 4.877], [2.173, 3.764, 4.877], [2.173, 1.255, 5.757], [-4.346, 5.018, 5.757], [-2.173, 8.782, 5.757], [4.346, 5.018, 5.757], [0.0, 5.018, 5.757], [2.292, 1.168, 8.468], [-4.446, 5.04, 8.392], [-2.108, 8.663, 8.376], [4.284, 5.02, 8.43], [-0.052, 5.164, 8.41], [0.011, 7.578, 9.424], [-2.186, 11.225, 9.185], [-2.24, 3.812, 9.244], [2.088, 3.736, 9.252], [-4.2, 7.469, 9.515], [-2.24, 10.619, 11.706], [-2.859, 4.382, 11.741], [2.132, 3.947, 11.868], [-0.32, 5.57, 12.072], [4.488, 5.29, 12.062], [-6.36, 8.544, 12.077], [-3.357, 7.497, 12.2], [0.223, 8.921, 12.767], [-0.829, 6.935, 14.002], [-2.202, 9.262, 14.033], [-4.138, 5.032, 14.024], [-5.537, 7.351, 14.035], [0.492, 4.525, 14.085], [5.125, 4.081, 14.084], [-2.762, 2.687, 14.082], [1.826, 2.222, 14.092], [-3.174, 7.138, 15.336], [-4.513, 9.501, 15.34], [-1.832, 4.796, 15.367], [1.474, 6.666, 15.382], [2.795, 4.312, 15.382], [-0.446, 2.453, 15.399], [-7.824, 7.615, 15.411], [0.076, 9.029, 15.476], [-0.868, 6.899, 16.735], [-5.474, 7.394, 16.741], [-2.769, 2.67, 16.762], [5.109, 4.092, 16.768], [1.857, 2.204, 16.766], [0.499, 4.562, 16.766], [-2.238, 9.254, 16.764], [-4.12, 5.024, 16.762], [-3.175, 7.144, 18.152], [0.084, 9.029, 18.164], [-4.535, 9.495, 18.154], [-7.788, 7.621, 18.164], [2.805, 4.321, 18.161], [-0.462, 2.442, 18.17], [1.438, 6.672, 18.158], [-1.813, 4.794, 18.156], [-5.483, 7.38, 19.52], [-2.222, 9.264, 19.517], [1.85, 2.203, 19.534], [5.114, 4.087, 19.531], [0.493, 4.556, 19.53], [-2.765, 2.675, 19.526], [-0.865, 6.912, 19.514], [-4.126, 5.029, 19.515], [-7.787, 7.609, 20.858], [-4.53, 9.495, 20.855], [-0.456, 2.436, 20.869], [2.807, 4.317, 20.845], [-1.816, 4.796, 20.86], [1.442, 6.678, 20.842], [-3.174, 7.149, 20.851], [0.085, 9.028, 20.865]]}, "structure_relaxed_in_r2scan": {"lattice_angstrom": [[6.519, 3.764, 0.0], [-8.692, 7.528, 0.0], [-5.414, 2.757, 38.4]], "species": ["Ir", "Ir", "Ir", "Ir", "Ir", "Ir", "Ir", "Ir", "Ir", "Ir", "Ir", "Ir", "Ir", "Ir", "Ir", "Ir", "Ir", "Ir", "Ir", "Ir", "Ir", "Ir", "Ir", "Ir", "Se", "Se", "Se", "Se", "Se", "Se", "Se", "Cd", "Cd", "Cd", "Cd", "Cd", "Se", "Se", "Se", "Se", "Se", "Cd", "Cd", "Cd", "Cd", "Cd", "Se", "Se", "Se", "Se", "Se", "Cd", "Cd", "Cd", "Cd", "Cd", "Se", "Se", "Se", "Se", "Se", "Cd", "Cd", "Cd", "Cd", "Cd", "Se", "Se", "Se", "Se", "Se", "Cd", "Cd", "Cd", "Cd", "Cd", "Se", "Se", "Se", "Se", "Se", "Cd", "Cd", "Cd", "Cd", "Cd", "Se", "Se", "Se", "Se", "Se", "Cd", "Cd", "Cd", "Se", "Se", "Se", "Cd", "Se", "Ir", "Ir", "Ir", "Ir", "Ir", "Ir", "Ir", "Ir", "Ir", "Ir", "Ir", "Ir", "Ir", "Ir", "Ir", "Ir", "Ir", "Ir", "Ir", "Ir", "Ir", "Ir", "Ir", "Ir", "Ir", "Ir", "Ir", "Ir", "Ir", "Ir", "Ir", "Ir", "Ir", "Ir", "Ir", "Ir", "Ir", "Ir", "Ir", "Ir", "Ir", "Ir", "Ir", "Ir", "Ir", "Ir", "Ir", "Ir"], "cartesian_positions_angstrom": [[-2.785, 9.329, -16.174], [-6.045, 7.447, -16.174], [-0.071, 4.623, -16.14], [3.192, 6.507, -16.149], [1.292, 2.275, -16.168], [4.546, 4.156, -16.158], [-4.69, 5.092, -16.146], [-1.424, 6.976, -16.147], [0.338, 0.157, -14.854], [-0.48, 9.095, -14.848], [-1.004, 2.49, -14.803], [0.872, 6.754, -14.796], [-2.383, 4.864, -14.796], [3.608, 2.025, -14.808], [2.244, 4.383, -14.802], [-3.745, 7.221, -14.787], [-2.726, 9.365, -13.498], [-6.103, 7.414, -13.496], [1.298, 2.243, -13.433], [4.577, 4.139, -13.431], [3.192, 6.493, -13.432], [-1.446, 7.005, -13.42], [-4.702, 5.113, -13.418], [-0.064, 4.618, -13.428], [3.265, 2.649, -11.899], [-3.193, 6.259, -11.787], [-0.39, 1.436, -11.774], [1.554, 5.593, -11.802], [-1.687, 3.614, -11.792], [-1.108, 10.203, -11.807], [0.205, 7.861, -11.751], [2.261, 3.818, -9.553], [-4.33, 7.623, -9.689], [0.101, 0.08, -9.214], [-2.204, 3.832, -9.07], [-0.018, 7.564, -8.995], [2.295, 1.312, -8.477], [-4.357, 5.157, -8.406], [-2.252, 8.829, -8.436], [4.362, 5.034, -8.413], [0.078, 5.001, -8.414], [2.173, 1.255, -5.757], [-4.346, 5.018, -5.757], [-2.173, 8.782, -5.757], [4.346, 5.018, -5.757], [0.0, 5.018, -5.757], [-4.346, 7.528, -4.877], [-2.173, 3.764, -4.877], [0.0, 7.528, -4.877], [0.0, 0.0, -4.877], [2.173, 3.764, -4.877], [-4.346, 7.528, -2.212], [-2.173, 3.764, -2.212], [0.0, 7.528, -2.212], [0.0, 0.0, -2.212], [2.173, 3.764, -2.212], [2.173, 1.255, -1.332], [-4.346, 5.018, -1.332], [-2.173, 8.782, -1.332], [4.346, 5.018, -1.332], [0.0, 5.018, -1.332], [2.173, 1.255, 1.332], [-4.346, 5.018, 1.332], [-2.173, 8.782, 1.332], [4.346, 5.018, 1.332], [0.0, 5.018, 1.332], [-4.346, 7.528, 2.212], [-2.173, 3.764, 2.212], [0.0, 7.528, 2.212], [0.0, 0.0, 2.212], [2.173, 3.764, 2.212], [-4.346, 7.528, 4.877], [-2.173, 3.764, 4.877], [0.0, 7.528, 4.877], [0.0, 0.0, 4.877], [2.173, 3.764, 4.877], [2.173, 1.255, 5.757], [-4.346, 5.018, 5.757], [-2.173, 8.782, 5.757], [4.346, 5.018, 5.757], [0.0, 5.018, 5.757], [2.302, 1.164, 8.484], [-4.449, 5.06, 8.397], [-2.117, 8.659, 8.385], [4.29, 5.026, 8.442], [-0.052, 5.18, 8.423], [0.014, 7.59, 9.427], [-2.185, 11.229, 9.164], [-2.239, 3.816, 9.218], [2.091, 3.739, 9.222], [-4.205, 7.476, 9.516], [-2.25, 10.664, 11.71], [-2.843, 4.361, 11.742], [2.113, 3.912, 11.858], [-0.278, 5.556, 12.069], [4.461, 5.283, 12.069], [-6.359, 8.564, 12.07], [-3.334, 7.421, 12.262], [0.188, 8.916, 12.838], [-0.844, 6.91, 14.018], [-2.204, 9.278, 14.035], [-4.122, 5.034, 14.034], [-5.527, 7.387, 14.041], [0.48, 4.521, 14.085], [5.107, 4.08, 14.077], [-2.761, 2.684, 14.083], [1.853, 2.223, 14.097], [-3.169, 7.147, 15.38], [-4.512, 9.484, 15.387], [-1.824, 4.805, 15.396], [1.469, 6.672, 15.395], [2.791, 4.331, 15.415], [-0.449, 2.431, 15.413], [-7.817, 7.626, 15.421], [0.087, 9.031, 15.479], [-0.865, 6.908, 16.745], [-5.488, 7.383, 16.751], [-2.757, 2.673, 16.758], [5.1, 4.082, 16.757], [1.861, 2.211, 16.774], [0.487, 4.554, 16.77], [-2.228, 9.262, 16.765], [-4.119, 5.026, 16.763], [-3.177, 7.148, 18.154], [0.087, 9.028, 18.158], [-4.534, 9.495, 18.162], [-7.791, 7.619, 18.166], [2.802, 4.323, 18.168], [-0.456, 2.438, 18.173], [1.446, 6.672, 18.152], [-1.814, 4.798, 18.158], [-5.483, 7.38, 19.516], [-2.224, 9.261, 19.522], [1.854, 2.202, 19.526], [5.115, 4.086, 19.52], [0.491, 4.556, 19.517], [-2.759, 2.672, 19.511], [-0.864, 6.914, 19.503], [-4.127, 5.033, 19.514], [-7.794, 7.614, 20.86], [-4.531, 9.492, 20.852], [-0.451, 2.438, 20.861], [2.8, 4.322, 20.836], [-1.818, 4.798, 20.848], [1.446, 6.678, 20.828], [-3.178, 7.15, 20.851], [0.087, 9.028, 20.857]]}}], "notes_on_the_results": {"notes": ["in cell 1 the two interfaces together are rich in the semiconductor's anions, as the search could choose among a face's endings and add atoms; a real contact with fewer to draw on could have another barrier", "the search could add or remove atoms at the chemical potentials given, as if from a reservoir, and the interface energy includes what that gained; had the two crystals been their only source, with pure elements left over, the same cells would give 2.20 J/m², or less if those elements reacted in turn", "the calculated gap is 0.2 to 0.4 eV narrower than the measured one"]}, "run_times": ["structure search with the learned potential PET-MAD, 7 runs (92 to 184 atoms): 313 to 1,161 s each on 16 vCPUs (AMD EPYC, Intel Xeon).", "r²SCAN relaxation in our DFT code (147 atoms): 246 s on 16 vCPUs (AMD EPYC).", "r²SCAN single point in our DFT code (147 atoms): 766 s on 60 vCPUs (Intel Xeon)."]}